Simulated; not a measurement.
{"material": "Y on InP(110)", "family": "semiconductors under one contact", "design": {"semiconductor": "InP", "face": "(110)", "contact": "Y"}, "name": "Y on InP(110)", "semiconductor": "InP", "semiconductor_face": "(110)", "contact": "Y", "contact_structure": "hcp", "contact_space_group": "P6_3/mmc", "spin": "none, so any magnetic order is left out", "terminating_element": null, "segregated_element": null, "method": "Periodic cells of alternating semiconductor and contact, each with two interfaces and its own orientation of the contact, which takes the strain. The learned potential PET-MAD chose each cell's endings and arrangement. Our DFT code then relaxed all but the semiconductor's middle in r²SCAN (PAW, 480 eV). A barrier joins r²SCAN's Fermi level to the bulk's HSE06 band edges through the electrostatic potential in that middle, with spin–orbit coupling in the valence edge. It and the interface energy are means of the cell's two interfaces. The interface energy is against the bulk semiconductor and the strained contact, whose strain energy is the learned potential's, at the chemical potentials given, which are in the middle of any range that is left free, and against the pure element for any added atoms. That with no reservoir has each cell at the potentials that favour it least, of those that the two crystals allow. A relaxation has settled once its forces are under 0.12 eV/Å and the next step promises under 0.03 eV, or once they are under 0.35 eV/Å and two steps have gained under 0.03 eV.", "check_against_measurements": {"summary": "The calculated electron barriers were compared with 84 published values, for cleanly laid metals and a few silicides on 16 semiconductors, and their difference between two semiconductors under one contact was 0.42 eV off (root mean square), or 0.38 eV without two partly finished cases. Diamond, SiC, GaN and ZnO were then set aside, as their barriers had been 0.6 to 1.2 eV off in separate checks of changing the contact, and on the other eleven it was 0.30 eV off, against 0.58 eV for predicting none, with barriers that were 0.16 eV too low on average, and nearly 0.4 eV on ZnS, ZnTe and CdTe. The difference between two contacts on one III–V crystal was worse than predicting none, and so was that between two nitrides or other such compounds on Si or Ge. On Ge, counting a later comparison, six of the seven contacts that were calculated under 0.35 eV measure 0.49 to 0.60. The ordered alloys, InAs, GaSb, AlSb, AlP, BP, BAs, BeTe, CdSe, the polar faces of CdS, compound contacts on any of these but Si and Ge, hole barriers, interface energies and the effect of changing the face are unchecked.", "properties": {"electron barrier": {"bar": "missed, with an error in a change of 0.42 eV, against a bar of 0.40 and 1.50 for predicting no change, once two partly finished cases are counted", "least_change_taken_as_resolved": "0.45 eV"}}, "failed": {"a barrier's change between two contacts on one III–V crystal": "an error in a change of 0.22 eV, against a bar of 0.40 and 0.17 for predicting no change", "a barrier's change between two nitrides or other such compounds on Si or Ge": "an error in a change of 0.36 eV, against a bar of 0.40 and 0.26 for predicting no change"}}, "notes": ["every interface is clean and at 0 K; the search lets the outer 3 to 4 Å of each crystal mix, which for a reactive metal can take up most or all of the contact, as that may be only 11 Å thick", "the search is short and can miss the lowest arrangement, and the barriers have no image lowering or band bending", "the k-mesh is shifted to leave out the zone's centre, so states at a band's very edge aren't sampled; a negative barrier means that the Fermi level lies in the band, and its size is rough", "VASP supplied the band edges' small steps from the k-mesh to the true extrema, and the spin–orbit shift"], "caution": "Some of these results are doubtful; see the notes after them.", "electron_barrier_eV": -0.18, "hole_barrier_eV": 1.52, "hse06_band_gap_eV": 1.34, "interface_energy_J_per_m2": -4.67, "interface_energy_with_no_reservoir_J_per_m2": -4.3, "values_are": "means over the cells", "cells_without_a_result": 0, "barrier_standard_error_eV": 0.15, "barrier_standard_error_is": "from the difference between a cell's two interfaces", "chemical_potentials_against_the_elements_eV": {"In": -0.38, "P": -0.38, "Y": 0.0}, "cells": [{"contact_face": "(10-11)", "contact_strains_percent": [7.0, -4.2], "area_angstrom2": 49.3, "formula": "In22P28Y20", "electron_barrier_eV": -0.18, "hole_barrier_eV": 1.52, "interface_energy_J_per_m2": -4.67, "rough_electron_barriers_at_the_semiconductors_upper_and_lower_faces_from_the_field_in_its_middle_eV": [-0.33, -0.03], "depth_of_the_deepest_atom_whose_bonding_differs_from_the_bulks_angstrom": 4.2, "k_mesh": [4, 4, 1], "largest_force_eV_per_angstrom": 0.141, "relaxation_settled": true, "thickest_mixed_layer_angstrom": 6.3, "contact_atoms": 20, "contact_atoms_over_3.6_angstrom_from_the_semiconductors": 0, "structure_from_the_learned_potential": {"lattice_angstrom": [[4.174, 5.904, 0.0], [-4.174, 5.904, 0.0], [-0.52, 1.428, 37.07]], "species": ["Y", "Y", "Y", "P", "P", "Y", "P", "Y", "Y", "Y", "P", "P", "Y", "Y", "In", "In", "In", "In", "P", "P", "In", "P", "In", "In", "P", "In", "In", "P", "P", "In", "In", "P", "P", "In", "In", "P", "P", "In", "In", "P", "P", "In", "In", "P", "P", "In", "In", "P", "P", "In", "P", "P", "In", "Y", "P", "In", "Y", "Y", "P", "P", "Y", "P", "Y", "Y", "P", "Y", "Y", "Y", "Y", "Y"], "cartesian_positions_angstrom": [[0.481, 3.665, -18.858], [2.505, 6.496, -17.744], [-2.265, 5.986, -17.954], [-2.48, 3.187, -18.521], [0.116, 5.827, -16.354], [0.039, 8.974, -16.069], [-4.043, 5.94, -15.816], [0.12, 2.905, -15.672], [-1.824, 5.901, -14.256], [2.094, 5.902, -14.177], [-2.076, 2.998, -14.034], [-1.965, 8.839, -13.91], [0.104, 9.247, -12.115], [-0.016, 3.279, -12.102], [0.522, 6.238, -11.426], [-2.175, 6.89, -11.399], [3.415, 6.254, -11.254], [2.136, 8.579, -9.567], [-0.005, 4.497, -9.486], [0.052, 10.357, -9.448], [2.098, 2.978, -9.325], [2.095, 7.382, -7.324], [0.002, 5.899, -7.306], [0.011, 11.802, -7.292], [-2.081, 7.377, -7.288], [-2.087, 8.855, -5.218], [-2.087, 2.952, -5.218], [0.0, 10.331, -5.218], [0.0, 4.428, -5.218], [-4.174, 5.904, -3.131], [0.0, 5.904, -3.131], [-2.087, 7.38, -3.131], [2.087, 7.38, -3.131], [-2.087, 8.855, -1.044], [-2.087, 2.952, -1.044], [0.0, 10.331, -1.044], [0.0, 4.428, -1.044], [-4.174, 5.904, 1.044], [0.0, 5.904, 1.044], [-2.087, 7.38, 1.044], [2.087, 7.38, 1.044], [-2.087, 8.855, 3.131], [-2.087, 2.952, 3.131], [0.0, 10.331, 3.131], [0.0, 4.428, 3.131], [-4.174, 5.904, 5.218], [0.0, 5.904, 5.218], [-2.087, 7.38, 5.218], [2.087, 7.38, 5.218], [2.026, 3.171, 7.144], [0.123, 10.209, 7.254], [-0.015, 4.604, 7.416], [2.299, 8.496, 7.507], [-2.177, 5.913, 8.339], [1.427, 2.378, 9.575], [3.132, 6.945, 9.921], [-0.045, 9.114, 9.874], [0.667, 4.976, 10.607], [-2.061, 4.615, 10.729], [0.206, 7.461, 12.051], [-2.581, 6.954, 12.131], [1.041, 3.711, 13.021], [-1.532, 2.788, 12.739], [-0.534, 9.662, 13.69], [3.761, 6.458, 14.317], [0.807, 6.109, 14.352], [0.691, 2.765, 15.681], [3.049, 5.682, 17.01], [-2.318, 5.299, 15.795], [-0.132, 8.351, 16.925]]}, "structure_relaxed_in_r2scan": {"lattice_angstrom": [[4.174, 5.904, 0.0], [-4.174, 5.904, 0.0], [-0.483, 1.471, 36.95]], "species": ["Y", "Y", "Y", "P", "P", "Y", "P", "Y", "Y", "Y", "P", "P", "Y", "Y", "In", "In", "In", "In", "P", "P", "In", "P", "In", "In", "P", "In", "In", "P", "P", "In", "In", "P", "P", "In", "In", "P", "P", "In", "In", "P", "P", "In", "In", "P", "P", "In", "In", "P", "P", "In", "P", "P", "In", "Y", "P", "In", "Y", "Y", "P", "P", "Y", "P", "Y", "Y", "P", "Y", "Y", "Y", "Y", "Y"], "cartesian_positions_angstrom": [[0.45, 3.649, -18.834], [2.498, 6.492, -17.674], [-2.228, 6.023, -17.883], [-2.462, 3.193, -18.42], [0.123, 5.843, -16.274], [0.074, 8.943, -16.027], [-4.016, 5.933, -15.775], [0.123, 2.922, -15.66], [-1.811, 5.886, -14.199], [2.101, 5.845, -14.188], [-2.072, 2.975, -14.007], [-1.962, 8.809, -13.896], [0.104, 9.234, -12.079], [-0.034, 3.243, -12.097], [0.48, 6.197, -11.538], [-2.196, 6.872, -11.293], [3.367, 6.244, -11.283], [2.156, 8.61, -9.56], [-0.023, 4.555, -9.507], [0.032, 10.364, -9.458], [2.054, 3.051, -9.336], [2.099, 7.385, -7.308], [-0.004, 5.916, -7.319], [0.011, 11.799, -7.31], [-2.094, 7.401, -7.297], [-2.087, 8.855, -5.218], [-2.087, 2.952, -5.218], [0.0, 10.331, -5.218], [0.0, 4.428, -5.218], [-4.174, 5.904, -3.131], [0.0, 5.904, -3.131], [-2.087, 7.38, -3.131], [2.087, 7.38, -3.131], [-2.087, 8.855, -1.044], [-2.087, 2.952, -1.044], [0.0, 10.331, -1.044], [0.0, 4.428, -1.044], [-4.174, 5.904, 1.044], [0.0, 5.904, 1.044], [-2.087, 7.38, 1.044], [2.087, 7.38, 1.044], [-2.087, 8.855, 3.131], [-2.087, 2.952, 3.131], [0.0, 10.331, 3.131], [0.0, 4.428, 3.131], [-4.174, 5.904, 5.218], [0.0, 5.904, 5.218], [-2.087, 7.38, 5.218], [2.087, 7.38, 5.218], [2.01, 3.159, 7.186], [0.107, 10.215, 7.251], [-0.034, 4.615, 7.424], [2.268, 8.485, 7.536], [-2.217, 5.909, 8.374], [1.396, 2.367, 9.62], [3.204, 6.956, 9.941], [-0.036, 9.046, 9.847], [0.63, 4.961, 10.598], [-2.122, 4.608, 10.774], [0.245, 7.432, 12.043], [-2.515, 7.0, 12.176], [1.044, 3.76, 13.013], [-1.51, 2.763, 12.701], [-0.503, 9.751, 13.559], [3.821, 6.49, 14.266], [0.869, 6.124, 14.369], [0.71, 2.776, 15.632], [3.125, 5.702, 17.007], [-2.296, 5.339, 15.734], [-0.065, 8.437, 16.827]]}}], "notes_on_the_results": {"notes": ["in cell 1 the two interfaces together are rich in the semiconductor's anions, as the search could choose among a face's endings and add atoms; a real contact with fewer to draw on could have another barrier", "in cell 1 none of the contact's atoms is clear of the semiconductor's, so the Fermi level is the reacted layer's, which needn't be a metal", "at electron barriers under 0.09 eV the Fermi level is inside r²SCAN's own conduction band, whose electrons may hold the barrier up", "in its cell the two crystals have mixed, so the interface isn't abrupt: the barrier there is that of the mixed layer found, and not of the contact's own crystal and face, and the interface energy includes the heat of that reaction, as far as this thin cell and short search let it go", "the search could add or remove atoms at the chemical potentials given, as if from a reservoir, and the interface energy includes what that gained; had the two crystals been their only source, with pure elements left over, the same cells would give −4.30 J/m², or less if those elements reacted in turn", "in cell 1 the thin contact has sheared, changed its structure or lost its order, as most atoms in its middle have left its crystal's sites, and the interface energy includes what that gained"]}, "run_times": ["structure search with the learned potential PET-MAD (70 atoms): 559 s on 16 vCPUs (AMD EPYC).", "r²SCAN relaxation in our DFT code (70 atoms): 89 s on 16 vCPUs (AMD EPYC).", "r²SCAN single point in our DFT code (70 atoms): 138 s on 16 vCPUs (AMD EPYC)."]}